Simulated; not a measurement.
{"formula": "ScMgAgSn", "space_group": "Pmmm", "property": "relaxed structure and formation energy", "method": {"name": "r²SCAN", "program": "dft", "known_error": "On alloys and other crystals with few anions or none in our tests, it missed measured formation enthalpies by 0.05 eV per atom and volumes by 1.5% on average. Its competing phases and elements may have used any of our builds. Put on one zero, their energies agreed within 0.13 meV per atom in nine of ten, but about one magnetic run in fifty ended in another state."}, "notes": ["A learned potential took the relaxation's first steps, and DFT finished it. No distortion of lower symmetry was looked for, except any that an order of spins or orbitals brings, so the crystal may be unstable against one.", "The values with spin–orbit coupling rest on a further run, with no atom moved. All the others leave it out.", "The hull is built from a list of measured and predicted phases of these elements, in the same method. Most of those were relaxed by a learned potential and then loosely by DFT, which in a few left the potential's cell as it was.", "In our tests the cohesive energies of 22 transition metals missed by 0.4 eV per atom on average, and a compound carries its elements' errors in proportion.", "The states at the Fermi level are averaged over about 0.1 eV.", "The formation energy is relative to hcp Sc (ferromagnetic in r²SCAN, unlike the real metal; the moments lower that metal by about 40 meV per Sc atom), hcp Mg, fcc Ag and grey Sn.", "Our list of phases has no other structure of this formula, so none was compared.", "r²SCAN puts grey tin, the reference for Sn, about 0.1 eV per atom too far below white tin, the metal (against the real difference in Mehl et al., arXiv:2010.07168). So a metal's formation energy can be about 0.1 eV too high for each Sn atom, as our fit to measured intermetallics also finds, with a wide scatter. That changes its energy above the hull only where elemental Sn is a competing phase."], "structure": {"cell": {"a": 4.079, "b": 4.348, "c": 4.652}, "sites": [["Sc", "1a", 0, 0, 0], ["Mg", "1g", 0, 0.5, 0.5], ["Ag", "1d", 0.5, 0, 0.5], ["Sn", "1f", 0.5, 0.5, 0]], "relaxed_in": "r²SCAN", "before_relaxation": {"source": "a calculated one from the Alexandria database", "space_group": "Pmmm", "cell": {"a": 4.041, "b": 4.401, "c": 4.708}, "sites": [["Sc", "1a", 0, 0, 0], ["Mg", "1g", 0, 0.5, 0.5], ["Ag", "1d", 0.5, 0, 0.5], ["Sn", "1f", 0.5, 0.5, 0]]}}, "values": {"formation_energy_eV_per_atom": -0.396, "energy_above_hull_meV_per_atom": 57, "cohesive_energy_eV_per_atom": 3.36, "band_gap_eV": 0.0, "states_at_fermi_level_per_eV_per_atom": 0.41, "unenhanced_sommerfeld_coefficient_mJ_per_K2_per_mol_of_atoms": 0.96, "density_g_per_cm3": 5.95, "volume_Å3_per_atom": 20.63, "magnetic_order": "none", "formation_energy_with_spin_orbit_eV_per_atom": -0.396, "band_gap_with_spin_orbit_eV": 0.0, "states_at_fermi_level_with_spin_orbit_per_eV_per_atom": 0.41, "dimensions_of_bonding": 3, "is_polar": false, "nearest_neighbours_Å": {"Mg–Ag": 2.98, "Sc–Sn": 2.98}, "neighbours": {"Sc": "4 Sn at 2.98 Å, 4 Ag at 3.09 Å and 4 Mg at 3.18 Å", "Mg": "4 Ag at 2.98 Å, 4 Sn at 3.09 Å and 4 Sc at 3.18 Å [cuboctahedron]", "Ag": "4 Mg at 2.98 Å, 4 Sc at 3.09 Å and 4 Sn at 3.18 Å [cuboctahedron]", "Sn": "4 Sc at 2.98 Å, 4 Mg at 3.09 Å and 4 Ag at 3.18 Å [cuboctahedron]"}, "lowest_mixture_of_other_formulas": [{"formula": "MgAg", "space_group": "Pm-3m", "share_of_atoms": 0.5, "formation_energy_eV_per_atom": -0.211, "structure_is_from": "the Materials Project"}, {"formula": "ScSn", "space_group": "I4_1/amd", "share_of_atoms": 0.5, "formation_energy_eV_per_atom": -0.695, "structure_is_by_analogy": true}], "energy_above_that_mixture_meV_per_atom": 57}, "notes_on_the_results": {"notes": ["No lower state came from starting with parallel or opposed spins."]}, "run_times": {"relaxation_and_ground_state": ["The learned potential PET-MAD, first guess at the structure, which DFT may not use (4 atoms): 12 s on 4 vCPUs (AMD EPYC).", "r²SCAN single point, 11 runs: from 6 s (4 atoms, 384 k-points, light settings) to 14 s (8 atoms, 210 k-points, spin-polarised, light settings) on 4 vCPUs (AMD EPYC), summing to 1.8 min.", "r²SCAN relaxation (4 atoms, 490 k-points, 4 steps): 11 s on 4 vCPUs (AMD EPYC).", "r²SCAN relaxation (4 atoms, 2,548 k-points, 5 steps): 16 s on 16 vCPUs (AMD EPYC).", "r²SCAN single point with band energies (4 atoms, 504 k-points, bands at 426 k-points): 15 s on 4 vCPUs (AMD EPYC).", "r²SCAN single point with density of states (4 atoms, 2,000 k-points): 23 s on 4 vCPUs (AMD EPYC).", "r²SCAN+SOC single point with density of states (4 atoms, 2,000 k-points): 36 s on 16 vCPUs (AMD EPYC).", "Together these used 25 vCPU-minutes."]}}